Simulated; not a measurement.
{"formula": "RuSb2", "space_group": "Pnnm", "property": "sound speeds, the Debye temperature, and rough estimates of the thermal conductivity", "method": {"name": "Christoffel's equation for sound, starting from the crystal as relaxed in vdW-DF-cx", "program": "VASP 6.6.1", "run_in": "vdW-DF-cx", "by_quantity": ["Debye temperature, longitudinal speed of sound, transverse speed of sound: vdW-DF-cx, from the elastic constants"], "in_general": "The elastic constants, from strained cells in the ground state's own method, give the speeds and the Debye temperature. Cahill's model gives the conductivity of a glass, and Slack's formula a rough one for the crystal, with no scattering calculated and the anharmonicity guessed from Poisson's ratio. In our test on 51 measured crystals, with r²SCAN's elastic constants, Slack's was typically off by a factor of 2.6, either way. The ground state's own program gives the stresses. Our own scripts fit the elastic constants to them, and apply the published formulas."}, "structure": {"cell": {"a": 5.971, "b": 6.684, "c": 3.185}, "sites": [["Ru", "2a", 0, 0, 0], ["Sb", "4g", 0.1819, 0.3575, 0]], "relaxed_in": "vdW-DF-cx", "starting_structure": "a measured one from the Crystallography Open Database"}, "values": {"longitudinal_sound_speed_of_a_polycrystal_in_km/s": 5.15, "shear_sound_speed_of_a_polycrystal_in_km/s": 3.04, "Debye_mean_of_the_sound_speeds_in_km/s": 3.33, "highest_sound_speed_in_any_direction_in_km/s": 5.85, "lowest_sound_speed_in_any_direction_in_km/s": 2.27, "acoustic_impedance_of_a_polycrystal_in_MRayl": 46.4, "Debye_temperature_from_the_elastic_constants_in_K": 358, "least_lattice_thermal_conductivity_at_300_K_by_Cahill's_model_in_W/(m_K)": 0.75, "lattice_thermal_conductivity_at_300_K_by_Slack's_formula_in_W/(m_K)": 23.5}, "notes_on_the_results": {"notes": ["Sound, from the elastic constants by VASP's vdW-DF-cx: in a polycrystal 5.15 km/s lengthwise and 3.04 in shear, from a bulk modulus of 128 GPa, a shear modulus of 83.1 GPa and a density of 9.00 g/cm³. Its acoustic impedance is 46.4 MRayl.", "The three waves' speeds in km/s are 5.20, 3.66 and 3.22 along a; 5.73, 3.66 and 2.27 along b; 4.85, 3.22 and 2.27 along c. Over all directions they range from 2.27 to 5.85.", "Debye temperature: 358 K, from a mean speed of 3.33 km/s, which is over the single crystal's directions and weights the slowest waves most.", "Cahill's model gives 0.75 W/(m K) at 300 K for the conductivity that its lattice would have as a glass, which is roughly the least that it could have.", "Slack's formula gives 23 W/(m K) at 300 K, for 6 atoms in the primitive cell and a Grüneisen parameter of 1.42, which is only guessed from Poisson's ratio, 0.23. No scattering of phonons was calculated."]}, "run_times": {"this_calculation": ["The learned potential PET-OMat, finite-difference Hessian to precondition DFT's relaxation, 6 runs (6 atoms): 9 to 10 s each on 4 vCPUs, summing to 59 s.", "VASP, vdW-DF-cx relaxation in a fixed cell for the elastic constants, 6 runs (6 atoms, 2,520 k-points): from 10 min (2 steps) to 19 min (3 steps) on 16 vCPUs, summing to 91 min.", "Together these used 24 vCPU-hours."]}}